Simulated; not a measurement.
{"formula": "SbP5O14", "space_group": "Pnma", "property": "point defect", "of": {"defect": "interstitial O"}, "method": {"name": "r²SCAN supercell at one k-point, searched from several starting structures in PBEsol, relaxed in VASP, given its energies by single points in our DFT code, corrected for its size, and set against HSE06's band edges", "program": "VASP 6.6.1 for the supercells' structures, with our DFT code for their energies, our DFT code for the band edges and the permittivity, and pydefect 0.10.1 for the correction", "known_error": "This sort of defect wasn't checked systematically, but donors' levels deeper than 0.1 eV were 0.4 eV from measured ones on average, and anion vacancies' 0.6 eV; formation energies were 0.5 eV off for Schottky and Frenkel pairs, nearly all in halides, and a like calculation of neutral oxygen vacancies was 0.8 eV off. All those tests but the oxygen vacancies' had VASP's energies for the supercells, and not our DFT code's. The cells weren't relaxed again in our DFT code, which would usually change the energies only slightly. A capture's relaxation and emission peak are more sensitive to that."}, "notes": ["Charges from +2 to −2 were calculated, in a supercell of 80 atoms whose images lie 8.7 Å apart. There, at one mean-value k-point, away from Γ, VASP relaxed 16 defect structures with PBEsol, and then, with r²SCAN, the best at each charge that the defect held. A relaxation stops, often at its first step in the second functional, once it is predicted to gain under 4 meV more in the first or 8 meV in the second, and that gain is counted. One that runs out of steps may have up to 50 meV left. The size correction (after Kumagai and Oba) uses a static permittivity of 11 to 21 by axis.", "The remaining notes are on the crystal's structure and ground state.", "The gap in r²SCAN is typically 20 to 30% too narrow, by our tests.", "With spin–orbit coupling a gap in r²SCAN is usually too narrow, so it needn't be nearer the real one than the gap without."], "caution": "The crystal's structure or ground state is in some doubt; see the notes after the results.", "structure": {"cell": {"a": 8.739, "b": 12.884, "c": 9.117}, "sites": [["Sb", "4c", 0.0207, 0.25, 0.083], ["P", "4c", 0.435, 0.25, 0.0056], ["P", "8d", 0.0029, 0.582, 0.2999], ["P", "8d", 0.248, 0.5652, 0.7721], ["O", "4c", 0.2768, 0.25, 0.9492], ["O", "4c", 0.4707, 0.25, 0.165], ["O", "8d", 0.0059, 0.6305, 0.156], ["O", "8d", 0.0296, 0.1536, 0.5641], ["O", "8d", 0.1248, 0.5026, 0.6755], ["O", "8d", 0.1511, 0.1161, 0.1617], ["O", "8d", 0.1559, 0.526, 0.3491], ["O", "8d", 0.1737, 0.6259, 0.8893]], "relaxed_in": "r²SCAN", "starting_structure": "a guess, made by putting other elements into another crystal's structure, and relaxing or resizing it with learned potentials"}, "values": {"host_band_gap_eV": 6.32, "stable_charges": [2, 0, -2], "transition_levels": [{"charges": "+2/0", "above_valence_band_eV": 1.4, "below_conduction_band_eV": 4.92}, {"charges": "0/-2", "above_valence_band_eV": 1.53, "below_conduction_band_eV": 4.79}], "formation_energy_with_fermi_level_at_valence_band_top_eV": {"+2": null, "+1": 2.24, "0": 3.23, "-1": 5.18, "-2": null}, "formation_energy_with_fermi_level_in_mid_gap_eV": null, "growth_for_these_energies": {"favours_the_defect": "most", "chemical_potentials_from_elements_at_0_K_eV": {"O": -1.29}, "in_equilibrium_with": ["solid P₂O₅ from the Materials Project", "solid SbP₂O₇ from the Materials Project"]}, "opposite_growth": {"chemical_potentials_from_elements_at_0_K_eV": {"O": -2.97}, "in_equilibrium_with": ["elemental P", "solid Sb₂P₄O₁₃ (structure by analogy)"], "adds_to_formation_energy_eV": 1.68}, "capture_of_a_carrier": {"charge_before": 0, "captures": "electron", "zero_phonon_line_eV": 4.38, "relaxation_energy_eV": null, "mean_phonon_energy_meV": null, "huang_rhys_factor": null, "classical_barrier_to_nonradiative_capture_eV": null, "emission_peak_if_radiative_eV": null, "emission_width_at_300_K_eV": null}}, "ground_state": {"method": "r²SCAN", "program": "our DFT code", "energy_above_hull_meV_per_atom": 0, "magnetic_order": "none"}, "notes_on_the_results": {"notes": ["Aligned by the mean electrostatic potential, HSE06's valence-band top lies 0.61 eV below r²SCAN's, and its conduction-band bottom 0.30 eV above r²SCAN's, whose gap is 5.41 eV with the supercell's settings. These values leave out spin–orbit coupling, which narrows the ground state's gap by 0.14 eV. Unless it is said below, a deep level stays put while those edges move, so its depth changes by that edge's shift.", "The formation energies and levels are from single points in our DFT code with r²SCAN, at the same k-point, on the structures that VASP relaxed: the perfect cell's and the defect's at charges of +2, +1, 0, −1 and −2. The elements' energies are our DFT code's too, as the chemical potentials are. The structures, the spins, the orbitals that decide which states count and the relaxation that follows a capture are VASP's. So are r²SCAN's own gap and band edges above, and the energy by which the perfect crystal traps a carrier, which therefore compares only roughly with the energies here.", "The level (+2/0) takes more than one electron at once (negative U), and there the charge +1 lies 0.41 eV higher. The level (0/−2) takes more than one electron at once (negative U), and there the charge −1 lies 0.41 eV higher.", "At a charge of −2, it has 1 P at 1.46 Å, and one P atom has moved 1.3 Å towards it. At a charge of 0, it has 1 O at 1.52 Å and 1 P at 1.79 Å. At a charge of +2, it has 1 O at 1.47 Å.", "From its element at 0 K, whatever else that would form, it costs 1.29 eV less.", "At a charge of 0 the defect can capture an electron from the conduction-band bottom, which frees 4.38 eV. The energy that the atoms then give to phonons is uncertain, since before they move the captured carrier may lie partly in a band, so it isn't given, and nor is what follows from it. Any error in HSE06's gap passes into these energies. This capture is at the level (0/−1), 1.95 eV above the valence-band top and 4.38 eV below the conduction-band bottom. That isn't among the levels above, since the state at a charge of −1 misses being stable by 0.41 eV where it comes nearest. In that state, with one unpaired electron and 92% of the atoms' spin on two O, it has 1 P at 1.60 Å. The electron is taken from its band's edge, though by this method it first traps itself in this crystal, by 1.72 eV, which would lower the zero-phonon line by as much.", "O₂ is taken as no richer than at 1000 K and 1 bar, and all else is at 0 K. With the Fermi level near enough to the conduction-band bottom its energy is below zero, so it would form until it had pushed the Fermi level back.", "Each charge's spin was chosen at a k-point that splits degenerate levels, and in PBEsol unless another came close there, so a higher one may be the true one. Only its likeliest places were calculated, so a lower one may have been missed. Only the nearest neighbours are listed, so longer bonds may be left out. HSE06 often makes so wide a gap too narrow, by a few tenths of an eV or, in the widest, by over 2 eV, so levels may lie further from one edge or both than is given, and one just inside the true gap may be missed. The edges' error also passes into the formation energies of charged states, and of those with a shallow or localised carrier.", "At one or more charges, the potentials at the distant atoms, on which the correction for the supercell's size is aligned, disagree among themselves. So that correction is unusually uncertain there, and the values that it's likeliest to spoil aren't given.", "The remaining notes are on the crystal's structure and ground state.", "The ground state's band edges weren't searched for again with spin–orbit coupling, so its gap with that may be too wide."]}, "run_times": {"this_property": ["Our DFT code, r²SCAN single point (80 atoms, 12 k-points): 10 s on 16 vCPUs (AMD EPYC).", "Our DFT code, HSE06 single point with band energies (80 atoms, 4 k-points, bands at 2 k-points): 5.6 min on 32 vCPUs (Intel Xeon).", "Our DFT code, r²SCAN single point with band energies (80 atoms, 24 k-points, bands at 4 k-points): 55 s on 16 vCPUs (Intel Xeon).", "Our DFT code, r²SCAN DFPT Γ-point phonons, permittivity and Born charges with their ground state (80 atoms, 12 k-points, further k-points of its own for the field's response): 4.3 min on 16 vCPUs (AMD EPYC).", "pydefect, finite-size charge corrections, 17 runs: 2 to 4 s each on 4 vCPUs (AMD EPYC), summing to 46 s.", "Our DFT code, r²SCAN single point, 6 runs (1 k-point): from 34 s (80 atoms) to 2.6 min (81 atoms, spin-polarised, charged cell) on 4 vCPUs (Intel Xeon), summing to 6.2 min.", "Its runs, timed or not, include those on the perfect crystal, and any on an element, but not those behind its hull of competing phases."]}}